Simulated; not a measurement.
{"formula": "ZrTiPdIn", "space_group": "P4mm", "property": "magnetic moments under pressure", "method": {"name": "r²SCAN, from cells of slightly less and more volume with the shape and atoms relaxed, at 0 K", "program": "dft", "known_error": "In our tests of r²SCAN on three strongly magnetic metals, the net moment's fall with pressure was within 12% of the measured one in two of them, but three times too small in YFe₂, and in 29 crystals whose d ln m/d ln V was 1 or more, another meta-GGA found no magnetic order in half, and typically differed by a factor of two in the rest."}, "notes": ["The remaining notes are on the crystal's structure and ground state.", "r²SCAN can give a metal moments that are too large, or that the real one lacks, and can choose the wrong order."], "caution": "The crystal's structure or ground state is in some doubt; see the notes after the results.", "values": {"log_moment_slope_with_log_volume": 1.68, "hydrostatic_bulk_modulus_GPa": 112}, "structure": {"cell": {"a": 3.05, "c": 8.056}, "sites": [["Zr", "1a", 0, 0, 0], ["Ti", "1a", 0, 0, 0.4516], ["Pd", "1b", 0.5, 0.5, 0.2457], ["In", "1b", 0.5, 0.5, 0.7149]], "relaxed_in": "r²SCAN", "starting_structure": "a calculated one from the Alexandria database"}, "ground_state": {"method": "r²SCAN", "program": "dft", "energy_above_hull_meV_per_atom": 105, "magnetic_order": "ferromagnetic", "kind_of_order_is_decided_in_this_method": false}, "notes_on_the_results": {"notes": ["With 2% less and more volume (steps of 0.02 in ln V), and the shape and atoms relaxed, in the same magnetic order, the pressure changes by +2.34 and −2.15 GPa, which is a bulk modulus of 112 GPa. Each 1% of volume changes a by 0.50% and c by −0.01%.", "The integral of the spin density's size, which is 0.28 μB per atom, changes by −2.80% when squeezed and by +3.92% when stretched, so d ln m/d ln V is 1.68. The net moment changes by −0.052 and +0.062 μB per formula unit.", "The remaining notes are on the crystal's structure and ground state.", "The magnetic order is undecided, since the lowest states are too close to rank with confidence."]}, "run_times": {"this_property": ["r²SCAN relaxation in a fixed cell, 5 runs (4 atoms, 2,890 k-points, spin-polarised): from 17 s (1 step) to 54 s (4 steps) on 16 vCPUs (Intel Xeon), summing to 2.6 min."]}}